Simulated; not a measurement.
{"formula": "TmAu", "space_group": "Pm-3m", "property": "an error bar on a formation energy", "method": {"name": "BEEF-vdW's ensemble, starting from the crystal as relaxed in r²SCAN", "program": "VASP 6.6.1", "settings": {"compare": "elements"}, "run_in": "BEEF-vdW", "as_run": ["Energies in BEEF-vdW, by VASP. Each spread is one standard deviation over its ensemble of functionals, with the structures and densities held.", "The crystal was relaxed again in BEEF-vdW, and its volume grew by 4.4%."], "by_quantity": ["formation energy: BEEF-vdW, with its ensemble's spread"], "in_general": "The crystal, its elements and competing phases are relaxed in BEEF-vdW, a trained functional with an ensemble of variants (Wellendorff et al., 2012). Of our 124 nonmagnetic compounds, 65% had a measured enthalpy within one spread. BEEF-vdW's formation enthalpies were 0.18 eV per atom too shallow for insulators, 0.12 for carbides, nitrides and borides, and about right for intermetallics. The spread misses errors that all variants share, as in NiO. VASP gives the energies, their parts, forces and stresses, and ASE makes the ensemble's members from the parts. Our own scripts step the structures to their minima, take differences between phases, and work out the members' spread and shares.", "caveats": ["Our PAW files hold the 4f electrons of Tm in the core, as those of a trivalent ion, so its 4f moments and levels are left out unless a method treats that shell by name."]}, "notes": ["Energies in BEEF-vdW, by VASP. Each spread is one standard deviation over its ensemble of functionals, with the structures and densities held.", "It wasn't set against any competing phase."], "structure": {"cell": {"a": 3.521}, "sites": [["Tm", "1a", 0, 0, 0], ["Au", "1b", 0.5, 0.5, 0.5]], "relaxed_in": "r²SCAN", "starting_structure": "a measured one from the Crystallography Open Database"}, "values": {"formation_energy_in_BEEF-vdW_in_eV_per_atom": -0.854, "spread_of_the_formation_energy_over_BEEF-vdW's_ensemble_in_eV_per_atom": 0.153}, "notes_on_the_results": {"notes": ["The crystal was relaxed again in BEEF-vdW, and its volume grew by 4.4%.", "Formation energy: −0.854 eV per atom, with a spread of 0.153, from hcp Tm (space group P6_3/mmc) and fcc Au (space group Fm-3m)."], "on_the_method": {"uncertainty_of_the_calculation": {"formation energy": "0.15 eV per atom"}}}, "run_times": {"this_calculation": ["VASP, BEEF-vdW single point (2 atoms, 5×5×5 k-mesh, light settings): 10 s on 16 vCPUs (AMD EPYC).", "The learned potential PET-OMat, finite-difference Hessian to precondition DFT's relaxation, 2 runs (2 atoms): 6 to 7 s each on 4 vCPUs (Intel Xeon).", "VASP, BEEF-vdW relaxation, 2 runs (2 atoms, 3 steps): 47 s (1,024 k-points) and 75 s (2,916 k-points) on 16 vCPUs (AMD EPYC).", "VASP, BEEF-vdW single point with its error ensemble, 3 runs: from 13 s (1 atom, 18×18×18 k-mesh) to 30 s (2 atoms, 2,916 k-points) on 16 vCPUs (AMD EPYC), summing to 70 s.", "Together these used 55 vCPU-minutes."]}}